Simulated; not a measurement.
{"series": "Binding of Cl⁻, to give Ge(IV) with n × chloride, at a net charge of +4 − n", "what_changes": "the number of ligands, n", "about": "These values are gathered from the members' own records, and the series may have further members that aren't given here. A pair of members is compared in the methods that have both. The methods disagree on it if two put it in opposite orders, each by more than any stated margin, and it's otherwise too close to tell if one is within that margin. Signs are counted likewise. A percentage is null where the mean size is within the margin. Agreement between methods doesn't show that they're right.", "quantities": [{"quantity": "log₁₀ K of binding, with 12 outer waters", "methods_and_checks": ["Single points in def2-TZVPD and SMD water, with any CCSD(T) in a local approximation (DLPNO) and near its basis limit, on B3LYP-D4's structures and vibrations of the lowest forms that a learned potential proposed, at 25 °C. Any CCSD(T) has ωB97M-V's outer waters. All methods share their arrangements, which scatter by about 6 kJ/mol a solute, so small differences between members may be chance. Against 553 binding constants that were measured, or follow from measured constants, ωB97M-V's values with 12 outer waters were 2.5 powers of ten off on average (50% of their mean size), with a mean error of +1.8. The other methods' average misses were: PBE0-D3(BJ) 3.3, r²SCAN-D4 2.9, CCSD(T) 2.5 (on 131). Between like-charged cases that differ only in the ion or the ligand, the 2741 changes were off by 67% of their measured mean size, and 92% of the 1754 of a power of ten or more had the right sign. Within one oxidation state, the 2708 changes were off by 67% of their measured mean size, and 92% of the 1736 of a power of ten or more had the right sign. The check of ωB97M-V, whose marks were 2 powers of ten, 50% and 85%, was missed."], "members": [{"member": "n = 5", "note": "[GeCl₄(H₂O)] + Cl⁻ ⇌ [GeCl₅(H₂O)]⁻. Its record lists a doubt.", "ωB97M-V": 0.4, "PBE0-D3(BJ)": -1.1, "r²SCAN-D4": -0.6}, {"member": "n = 6", "note": "[GeCl₅(H₂O)]⁻ + Cl⁻ ⇌ [GeCl₆]²⁻ + H₂O.", "ωB97M-V": -6.0, "PBE0-D3(BJ)": -6.5, "r²SCAN-D4": -8.2, "CCSD(T)": -5.2}], "agreement": {"margin": 0.5, "all methods": {"on_each_member's_sign": {"agree": 1, "disagree": 0, "too_close_to_tell": 1}, "on_each_pair's_order": {"agree": 1, "disagree": 0}}, "PBE0-D3(BJ) against ωB97M-V": {"on_each_member's_sign": {"agree": 1, "disagree": 0, "too_close_to_tell": 1}, "on_each_pair's_order": {"agree": 1, "disagree": 0}, "mean_difference": -1.0, "mean_absolute_difference_as_percent_of_the_mean_size": 31.2, "mean_absolute_difference_in_changes_between_members_as_percent_of_their_mean_size": 15.6}, "r²SCAN-D4 against ωB97M-V": {"on_each_member's_sign": {"agree": 1, "disagree": 0, "too_close_to_tell": 1}, "on_each_pair's_order": {"agree": 1, "disagree": 0}, "mean_difference": -1.6, "mean_absolute_difference_as_percent_of_the_mean_size": 50.0, "mean_absolute_difference_in_changes_between_members_as_percent_of_their_mean_size": 18.7}}}, {"quantity": "log₁₀ K of binding, with no outer waters", "methods_and_checks": ["Single points in def2-TZVPD and SMD water, with any CCSD(T) in a local approximation (DLPNO) and near its basis limit, on B3LYP-D4's structures and vibrations of the lowest forms that a learned potential proposed, at 25 °C. Each species' form was chosen by ωB97M-V, allowing for outer waters, and so needn't be its lowest without them, or in another method. Against 553 binding constants that were measured, or follow from measured constants, ωB97M-V's values with no outer waters were 9.3 powers of ten off on average (185% of their mean size), with a mean error of +9.3. The other methods' average misses were: PBE0-D3(BJ) 10.0, r²SCAN-D4 10.1, LC-ωPBE-D3(BJ) 10.4, CCSD(T) 9.1 (on 188). Between like-charged cases that differ only in the ion or the ligand, the 2741 changes were off by 121% of their measured mean size, and 93% of the 1754 of a power of ten or more had the right sign. Within one oxidation state, the 2708 changes were off by 120% of their measured mean size, and 93% of the 1736 of a power of ten or more had the right sign. The check of ωB97M-V, whose marks were 2 powers of ten, 50% and 85%, was missed."], "members": [{"member": "n = 5", "note": "[GeCl₄] + Cl⁻ + H₂O ⇌ [GeCl₅(H₂O)]⁻. Its record lists a doubt.", "ωB97M-V": 0.6, "PBE0-D3(BJ)": 0.4, "r²SCAN-D4": 2.1, "LC-ωPBE-D3(BJ)": -1.4, "CCSD(T)": -2.5}, {"member": "n = 6", "note": "[GeCl₅(H₂O)]⁻ + Cl⁻ ⇌ [GeCl₆]²⁻ + H₂O.", "ωB97M-V": 2.0, "PBE0-D3(BJ)": 2.7, "r²SCAN-D4": 2.4, "LC-ωPBE-D3(BJ)": 1.9, "CCSD(T)": 2.8}], "agreement": {"margin": 0.5, "all methods": {"on_each_member's_sign": {"agree": 1, "disagree": 1}, "on_each_pair's_order": {"agree": 0, "disagree": 0, "too_close_to_tell": 1}}, "PBE0-D3(BJ) against ωB97M-V": {"on_each_member's_sign": {"agree": 1, "disagree": 0, "too_close_to_tell": 1}, "on_each_pair's_order": {"agree": 1, "disagree": 0}, "mean_difference": 0.25, "mean_absolute_difference_as_percent_of_the_mean_size": 34.6, "mean_absolute_difference_in_changes_between_members_as_percent_of_their_mean_size": 64.3}, "r²SCAN-D4 against ωB97M-V": {"on_each_member's_sign": {"agree": 2, "disagree": 0}, "on_each_pair's_order": {"agree": 0, "disagree": 0, "too_close_to_tell": 1}, "mean_difference": 0.95, "mean_absolute_difference_as_percent_of_the_mean_size": 73.1, "mean_absolute_difference_in_changes_between_members_as_percent_of_their_mean_size": 78.6}, "LC-ωPBE-D3(BJ) against ωB97M-V": {"on_each_member's_sign": {"agree": 1, "disagree": 1}, "on_each_pair's_order": {"agree": 1, "disagree": 0}, "mean_difference": -1.05, "mean_absolute_difference_as_percent_of_the_mean_size": 80.8, "mean_absolute_difference_in_changes_between_members_as_percent_of_their_mean_size": 135.7}, "CCSD(T) against ωB97M-V": {"on_each_member's_sign": {"agree": 1, "disagree": 1}, "on_each_pair's_order": {"agree": 1, "disagree": 0}, "mean_difference": -1.15, "mean_absolute_difference_as_percent_of_the_mean_size": 150.0, "mean_absolute_difference_in_changes_between_members_as_percent_of_their_mean_size": 278.6}}}, {"quantity": "the product's shortest bond from the centre to that ligand, in Å", "methods_and_checks": ["B3LYP-D4 in C-PCM water, with no outer waters. Each species' form was chosen by ωB97M-V, allowing for outer waters, and so needn't be its lowest without them, or in another method."], "members": [{"member": "n = 5", "note": "In [GeCl₅(H₂O)]⁻.", "B3LYP-D4": 2.266}, {"member": "n = 6", "note": "In [GeCl₆]²⁻.", "B3LYP-D4": 2.349}]}]}